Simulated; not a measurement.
{"formula": "LiFeMoO4Cl", "space_group": "P2_1/m", "property": "Bader charges", "method": {"name": "r²SCAN+U (U = 2.5 eV on Fe and 2.7 eV on Mo), with Bader's analysis of the density", "program": "our DFT code", "known_error": "In our tests on over 100 crystals, our DFT code's and VASP's mean charges of an element differed by 0.01 e in the median, and by about 0.3 e at most, in perchlorates, where our DFT code's match a calculation with all the electrons."}, "notes": ["Sites are numbered by element in the order of the structure's list, and are given only where an element's atoms differ by 0.05 e or more.", "A Bader charge is not an oxidation state: in a salt it's usually smaller, and in an alloy it also counts how the atoms share the space.", "Our own script averages the atoms' charges, and gives any maximum of the density on a bond between two like atoms of a non-metal or metalloid to those atoms.", "The remaining notes are on the crystal's structure and ground state.", "In our tests on oxides, the gap in r²SCAN with a U missed measured ones by 0.5 eV on average, and was about as often too wide as too narrow.", "r²SCAN+U can choose the wrong magnetic order, or give one to a crystal that really has none."], "values": {"mean_charges_e": {"Li": 0.91, "Fe": 1.51, "Mo": 2.79, "O": -1.11, "Cl": -0.78}, "charges_of_unlike_sites_e": {"O1": -1.14, "O2": -1.02, "O3": -1.14}, "mean_basin_volumes_Å3": {"Li": 3.3, "Fe": 10.0, "Mo": 10.9, "O": 16.7, "Cl": 29.8}}, "structure": {"cell": {"a": 5.061, "b": 6.879, "c": 7.094, "beta": 91.85}, "sites": [["Li", "2a", 0, 0, 0], ["Fe", "2e", 0.3193, 0.25, 0.2505], ["Mo", "2e", 0.5002, 0.25, 0.7632], ["O", "2e", 0.2467, 0.25, 0.9316], ["O", "2e", 0.3526, 0.25, 0.5389], ["O", "4f", 0.2975, 0.5396, 0.2058], ["Cl", "2e", 0.8119, 0.25, 0.2261]], "relaxed_in": "r²SCAN+U (U = 2.5 eV on Fe and 2.7 eV on Mo)", "starting_structure": "a measured one from the Crystallography Open Database"}, "ground_state": {"method": "r²SCAN+U", "program": "our DFT code", "energy_above_hull_meV_per_atom": 0, "magnetic_order": "antiferromagnetic"}, "notes_on_the_results": {"notes": ["The basins leave out 2% of the cell, where the density is under 0.001 electrons per bohr³."]}, "run_times": {"this_property": ["Our DFT code, r²SCAN+U single point with Bader charges (32 atoms, 90 k-points, spin-polarised): 73 s on 16 vCPUs (AMD EPYC)."]}}